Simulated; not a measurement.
{"material": "amorphous SiO₂/largely crystalline HfO₂ with an oxide layer of 75% Ba and 25% Yb", "family": "dipole layers between amorphous silica and largely crystalline hafnia", "design": {"dopant": "Yb", "codopant": "Ba", "share": 75}, "added_cations_1e14_per_cm2": {"Ba": 5.44, "Yb": 1.81}, "method": "Learned potentials made this structure. NEP89 quenched the two films, and PET-MAD relaxed them, and then, with every mass set to 25 u, melted the middle of the stack at 5000 K, held it at 3200 K for 4.5 ps, cooled it to 1400 K in 9 ps and then to 100 K, and relaxed it. r²SCAN in VASP at 420 eV (PAW, Γ point, dipole correction) then relaxed it for up to 12 steps, towards 0.12 eV/Å. Atoms tagged 0 stayed where the potentials put them, and those tagged 2 moved as one body. A threshold shift is the vacuum step of a blank, which is the same stack with a layer of HfO₂, less this stack's. The learned potential is poor for open 4f shells, so it melted Lu in place of Yb, and only the DFT relaxation tells the two apart. There Yb is trivalent, with its 4f electrons held in the core, so their levels are left out of the gap. Our DFT code has no PAW file of Eu, Gd or Yb with 4f in the core, so VASP calculated these cells. The undoped ones are our DFT code's.", "check_against_measurements": "This method missed its check: for six elements, differences between mean shifts were 0.32 V off, where 0.25 was allowed and predicting no change gives 0.44. That supports a large change's direction, and not its size. The other quantities are unchecked. No measured shift was compared for Ba. No measured shift was compared for Yb.", "limits": "There is no silicon channel, gate metal or fixed charge, and the layer was put at the interface by hand. The potentials have no explicit long-range electrostatics. PET-MAD's energies favour large dipoles more than r²SCAN's do, so it probably exaggerates differences between layers. The slab's free faces can set its gap. The melt's height is fixed by an assumed volume for each oxide, which the added thickness mostly repeats.", "note": "This is one small glass. Its step scatters from glass to glass by 0.6 to 1.2 V, depending on the layer, so only the mean of many is a prediction. A state's shares are of its weight inside VASP's PAW spheres, and another division would give other shares.", "zero_of_the_shifts": "The blank only adds HfO₂ to HfO₂, which should shift nothing, yet its vacuum step lies 0.26 ± 0.05 V from that of the stack with no layer, for an unknown cause. So the zero of these shifts is unsure by about that much, and those from the blank were mostly more negative than the measured ones.", "threshold_shift_of_all_cells_V": {"mean": -1.179, "standard_error": 0.086, "cells": 127, "mean_from_the_stack_with_no_layer": -0.911}, "r2SCAN": {"vacuum_step_hafnia_less_silica_eV": -0.186, "slab_gap_eV": 4.221, "highest_filled_state_shares": {"Si": 0.0, "O": 0.95, "Hf": 0.05, "Ba": 0.0, "Yb": 0.0}, "lowest_empty_state_shares": {"Si": 0.0, "O": 0.15, "Hf": 0.83, "Ba": 0.01, "Yb": 0.01}, "threshold_shift_V": -1.667, "largest_force_left_eV_per_angstrom": 0.434, "dopants": {"Ba": {"effective_coordination_number": 5.02, "oxygen_bond_angstrom": 2.684, "share_of_its_oxygens_on_Si": 0.57, "share_of_its_oxygens_on_Hf": 0.48}, "Yb": {"effective_coordination_number": 4.69, "oxygen_bond_angstrom": 2.175, "share_of_its_oxygens_on_Si": 0.25, "share_of_its_oxygens_on_Hf": 0.75}}, "Si_O_Si_bridges": 44, "oxygens_on_one_Si": 8, "O_O_bonds": 0}, "structure_from_the_learned_potentials": {"cell_angstrom": [10.5, 10.5, 29.0], "elements": "Si Si Si O O O O O Si O O O O O O O O O Si O Si O O O Si O O O O O Si O Si O O Si Si O Si Si Si O O O Si O O O Si O O Si O Si Si O O O O O O O O Si O O O Si Si O Si Si Hf O O Hf Hf O Hf O O O O O O Hf O Hf O Hf Hf O O Hf Hf O O O O Hf O O Hf O O O O Hf Hf Hf O Hf O O O O O Hf O O O O O Hf O Hf Hf O Hf O O O Hf O Hf O O O O O Hf O O O O O Ba Yb Ba O Ba Ba Ba O O O Ba Yb O O O", "tags": "10100011001001011011010010101011010110001111011001101101000110010101100012212221222112122222121212221112112111221111212111212122111122222121112111111111111111111", "positions_angstrom": [[5.013, 9.536, 10.363], [5.356, 6.507, 5.641], [5.545, 1.579, 8.977], [4.18, 5.397, 5.48], [1.628, 4.806, 5.408], [1.114, 8.47, 7.575], [4.975, 2.385, 10.244], [5.672, 4.205, 11.913], [8.049, 5.33, 5.853], [6.78, 2.412, 8.306], [8.664, 3.598, 11.525], [6.089, 2.103, 5.789], [2.906, 4.525, 7.704], [4.06, 2.198, 12.738], [0.042, 10.028, 5.776], [0.621, 5.016, 12.412], [1.861, 5.735, 10.076], [6.75, 5.894, 5.048], [3.042, 5.576, 8.964], [5.31, 9.361, 11.946], [1.043, 8.726, 5.983], [5.378, 8.153, 9.58], [2.514, 9.02, 5.424], [9.442, 9.755, 8.109], [0.326, 1.881, 9.238], [4.476, 9.098, 7.327], [3.434, 9.916, 10.198], [7.927, 3.803, 6.361], [1.383, 1.117, 10.2], [8.487, 1.21, 6.558], [1.786, 5.825, 11.722], [9.194, 1.952, 9.576], [0.017, 8.71, 8.733], [3.237, 5.15, 12.306], [3.513, 2.834, 5.767], [1.91, 10.145, 10.665], [9.35, 3.529, 10.074], [0.571, 7.324, 5.322], [4.574, 1.642, 6.14], [4.758, 7.742, 8.161], [5.303, 2.605, 11.834], [0.854, 9.132, 10.009], [5.936, 0.144, 9.631], [6.714, 1.92, 12.362], [0.358, 5.767, 5.761], [9.29, 1.613, 13.15], [4.665, 8.116, 14.2], [5.62, 6.753, 7.224], [9.351, 6.058, 8.287], [0.484, 3.442, 9.742], [8.869, 4.91, 9.353], [4.083, 9.208, 5.746], [4.351, 5.227, 9.886], [1.028, 8.53, 12.902], [9.804, 0.37, 6.98], [9.664, 7.383, 9.142], [4.896, 7.964, 5.022], [0.142, 5.61, 7.382], [4.504, 1.344, 7.745], [5.304, 6.762, 11.871], [1.703, 9.976, 12.264], [0.369, 1.413, 7.685], [4.37, 0.25, 5.322], [4.661, 5.364, 11.473], [9.456, 5.36, 5.026], [7.145, 7.972, 13.276], [3.315, 7.041, 8.327], [5.61, 8.005, 12.889], [8.139, 2.666, 12.838], [8.207, 6.273, 7.173], [3.06, 4.377, 6.081], [7.349, 2.369, 6.77], [5.477, 7.084, 15.907], [9.967, 5.28, 23.922], [6.47, 8.087, 23.977], [6.431, 6.011, 18.756], [1.22, 9.238, 23.546], [9.969, 0.03, 23.923], [8.218, 3.988, 23.551], [5.251, 10.141, 18.027], [1.219, 7.768, 22.156], [1.217, 5.244, 21.964], [2.968, 5.28, 23.918], [10.405, 9.393, 19.196], [2.778, 9.664, 19.484], [2.969, 1.404, 22.448], [2.05, 4.279, 18.503], [8.221, 9.237, 23.551], [6.466, 2.838, 23.978], [6.468, 1.401, 22.453], [1.218, 3.988, 23.546], [8.216, 2.517, 22.164], [8.235, 2.06, 18.288], [2.97, 6.654, 22.448], [8.295, 3.003, 19.975], [4.727, 10.494, 21.965], [6.752, 5.484, 16.792], [2.97, 8.09, 23.973], [4.724, 5.244, 21.966], [4.719, 3.988, 23.548], [3.409, 6.463, 16.236], [3.006, 2.065, 20.44], [1.366, 8.237, 19.989], [8.219, 7.767, 22.162], [1.671, 3.917, 15.588], [4.263, 3.439, 15.822], [8.218, 5.241, 21.968], [3.183, 6.185, 18.344], [2.69, 2.709, 16.85], [7.011, 10.442, 17.111], [4.721, 7.768, 22.16], [9.966, 1.402, 22.45], [4.6, 4.861, 18.867], [9.961, 1.65, 20.359], [1.978, 7.363, 12.22], [6.743, 4.22, 19.778], [8.218, 10.492, 21.968], [9.679, 0.594, 18.454], [6.468, 5.278, 23.925], [1.435, 7.268, 18.184], [2.878, 6.826, 20.281], [6.559, 1.432, 15.866], [1.217, 10.493, 21.964], [8.413, 8.214, 19.868], [9.972, 8.09, 23.974], [4.356, 0.321, 19.54], [4.722, 9.238, 23.548], [1.216, 2.517, 22.157], [1.121, 2.969, 19.8], [6.641, 8.827, 16.026], [6.658, 7.21, 20.367], [4.239, 2.114, 18.392], [6.47, 6.652, 22.452], [4.719, 2.519, 22.158], [9.968, 6.653, 22.45], [6.469, 0.028, 23.927], [2.97, 0.031, 23.916], [7.839, 3.748, 13.993], [2.967, 2.84, 23.972], [7.908, 9.957, 18.969], [4.827, 3.245, 19.987], [0.992, 1.778, 18.189], [9.969, 2.84, 23.975], [10.074, 7.162, 20.417], [6.149, 1.671, 20.315], [9.202, 10.462, 16.656], [10.159, 5.485, 17.45], [3.353, 5.028, 14.72], [8.751, 9.782, 14.143], [10.011, 8.276, 12.475], [8.598, 6.136, 12.383], [1.686, 9.44, 16.689], [4.645, 0.381, 14.457], [1.116, 8.73, 14.478], [4.997, 7.218, 17.964], [5.426, 5.521, 14.607], [1.261, 2.397, 13.31], [6.382, 3.736, 15.581], [9.906, 4.087, 19.569], [2.527, 1.139, 15.722], [8.242, 6.979, 18.371]]}, "structure_after_r2SCAN": {"cell_angstrom": [10.5, 10.5, 29.0], "elements": "Si Si Si O O O O O Si O O O O O O O O O Si O Si O O O Si O O O O O Si O Si O O Si Si O Si Si Si O O O Si O O O Si O O Si O Si Si O O O O O O O O Si O O O Si Si O Si Si Hf O O Hf Hf O Hf O O O O O O Hf O Hf O Hf Hf O O Hf Hf O O O O Hf O O Hf O O O O Hf Hf Hf O Hf O O O O O Hf O O O O O Hf O Hf Hf O Hf O O O Hf O Hf O O O O O Hf O O O O O Ba Yb Ba O Ba Ba Ba O O O Ba Yb O O O", "tags": "10100011001001011011010010101011010110001111011001101101000110010101100012212221222112122222121212221112112111221111212111212122111122222121112111111111111111111", "positions_angstrom": [[5.025, 9.566, 10.36], [5.356, 6.507, 5.641], [5.539, 1.608, 8.982], [4.18, 5.397, 5.48], [1.628, 4.806, 5.408], [1.114, 8.47, 7.575], [5.03, 2.445, 10.249], [5.645, 4.306, 11.934], [8.049, 5.33, 5.853], [6.78, 2.412, 8.306], [8.62, 3.643, 11.459], [6.089, 2.103, 5.789], [2.906, 4.525, 7.704], [4.082, 2.23, 12.71], [0.042, 10.028, 5.776], [0.534, 4.991, 12.338], [1.839, 5.743, 10.053], [6.75, 5.894, 5.048], [3.03, 5.579, 8.961], [5.409, 9.448, 11.923], [1.043, 8.726, 5.983], [5.372, 8.175, 9.577], [2.514, 9.02, 5.424], [9.442, 9.755, 8.109], [0.34, 1.885, 9.239], [4.476, 9.098, 7.327], [3.439, 9.931, 10.251], [7.927, 3.803, 6.361], [1.39, 1.118, 10.203], [8.487, 1.21, 6.558], [1.722, 5.804, 11.699], [9.212, 1.945, 9.589], [0.017, 8.71, 8.733], [3.18, 5.139, 12.275], [3.513, 2.834, 5.767], [1.901, 10.148, 10.693], [9.364, 3.535, 10.053], [0.571, 7.324, 5.322], [4.574, 1.642, 6.14], [4.758, 7.742, 8.161], [5.33, 2.685, 11.843], [0.869, 9.14, 9.992], [5.932, 0.168, 9.606], [6.747, 2.037, 12.403], [0.358, 5.767, 5.761], [9.367, 1.723, 13.116], [4.654, 8.38, 14.233], [5.62, 6.753, 7.224], [9.351, 6.058, 8.287], [0.494, 3.457, 9.693], [8.857, 4.89, 9.305], [4.083, 9.208, 5.746], [4.353, 5.269, 9.88], [0.936, 8.496, 12.858], [9.804, 0.37, 6.98], [9.666, 7.382, 9.136], [4.896, 7.964, 5.022], [0.142, 5.61, 7.382], [4.504, 1.344, 7.745], [5.108, 6.885, 11.93], [1.658, 9.939, 12.281], [0.369, 1.413, 7.685], [4.37, 0.25, 5.322], [4.609, 5.435, 11.472], [9.456, 5.36, 5.026], [7.072, 7.98, 13.399], [3.315, 7.041, 8.327], [5.558, 8.12, 12.919], [8.204, 2.763, 12.823], [8.207, 6.273, 7.173], [3.06, 4.377, 6.081], [7.349, 2.369, 6.77], [5.783, 7.399, 15.816], [10.395, 5.753, 23.799], [6.898, 8.56, 23.854], [6.847, 6.476, 18.645], [1.648, 9.711, 23.423], [10.397, 0.503, 23.8], [8.646, 4.461, 23.428], [5.714, 10.552, 18.046], [1.647, 8.241, 22.033], [1.645, 5.717, 21.841], [3.396, 5.754, 23.795], [10.848, 9.794, 18.994], [3.169, 10.093, 19.357], [3.397, 1.878, 22.325], [2.477, 4.671, 18.46], [8.649, 9.71, 23.428], [6.894, 3.311, 23.855], [6.896, 1.874, 22.33], [1.646, 4.461, 23.423], [8.644, 2.99, 22.041], [8.691, 2.486, 18.125], [3.398, 7.128, 22.325], [8.672, 3.369, 19.848], [5.155, 10.967, 21.842], [7.107, 5.914, 16.671], [3.398, 8.564, 23.85], [5.152, 5.718, 21.843], [5.147, 4.461, 23.425], [3.727, 6.708, 16.225], [3.447, 2.462, 20.328], [1.767, 8.664, 19.869], [8.647, 8.24, 22.039], [1.915, 4.21, 15.596], [4.514, 3.674, 15.691], [8.646, 5.714, 21.845], [3.57, 6.559, 18.299], [2.969, 3.001, 16.82], [7.391, 10.815, 17.043], [5.149, 8.242, 22.037], [10.394, 1.875, 22.328], [5.035, 5.308, 18.835], [10.367, 2.047, 20.241], [1.914, 7.327, 12.233], [7.219, 4.671, 19.562], [8.646, 10.965, 21.845], [10.095, 1.005, 18.31], [6.896, 5.751, 23.802], [1.83, 7.646, 18.113], [3.301, 7.304, 20.19], [6.862, 1.779, 15.836], [1.645, 10.967, 21.841], [8.837, 8.65, 19.764], [10.4, 8.563, 23.851], [4.713, 0.726, 19.474], [5.15, 9.711, 23.426], [1.644, 2.99, 22.034], [1.498, 3.399, 19.742], [6.88, 9.238, 15.925], [7.078, 7.662, 20.242], [4.658, 2.53, 18.288], [6.898, 7.125, 22.329], [5.147, 2.992, 22.035], [10.396, 7.126, 22.326], [6.897, 0.501, 23.804], [3.398, 0.504, 23.793], [7.959, 3.917, 13.917], [3.395, 3.314, 23.849], [8.361, 10.392, 18.866], [5.287, 3.654, 19.856], [1.376, 2.216, 18.123], [10.397, 3.313, 23.852], [10.489, 7.629, 20.31], [6.69, 2.197, 20.224], [9.574, 10.841, 16.519], [10.572, 5.866, 17.378], [3.595, 5.306, 14.691], [8.811, 9.883, 14.044], [9.944, 8.295, 12.339], [8.511, 6.17, 12.369], [1.857, 9.61, 16.455], [4.92, 0.664, 14.558], [0.929, 8.633, 14.444], [5.367, 7.612, 17.834], [5.664, 5.786, 14.567], [1.384, 2.564, 13.468], [6.635, 4.048, 15.606], [10.317, 4.481, 19.506], [2.736, 1.414, 15.715], [8.653, 7.438, 18.253]]}, "run_times": ["melt and quench of 2 cells with the learned potential PET-MAD, 64 runs (161 atoms): 2,278 to 5,481 s each on 4 vCPUs (AMD EPYC, Intel Xeon).", "r²SCAN relaxation in VASP, 127 runs (161 atoms): 1,347 to 9,140 s each on 16 vCPUs (AMD EPYC, Intel Xeon).", "HSE06 single point in VASP, 4 runs (161 atoms): 1,898 to 2,344 s each on 16 vCPUs (AMD EPYC)."]}